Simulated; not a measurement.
{"formula": "MgCdTeSe", "space_group": "R3m", "property": "surface energy and band edges", "of": {"face": "(1 1 -2 3)", "terminations": ["Mg, with Se at 0.19 Å beneath it as cut", "Te, with Cd at 0.32 Å beneath it as cut"]}, "method": {"name": "r²SCAN+rVV10 on a slab", "program": "dft"}, "notes": ["The cut breaks 3.5 Cd–Te (2.78 Å), 3.5 Mg–Se (2.63 Å) and 1.7 Mg–Te (2.80 Å) bonds per nm², for the two new faces together.", "The slab's two sides differ, so its energy and stress are their means, and any pair of numbers is in the order of the terminations.", "The slab is bare and stoichiometric. A learned potential (PET-OMat) chose its cut.", "The values leave out spin–orbit coupling.", "The remaining notes are on the crystal's structure and ground state.", "The gap in r²SCAN+rVV10 is typically 20 to 30% too narrow, by our tests.", "With spin–orbit coupling a gap in r²SCAN+rVV10 is usually too narrow, so it needn't be nearer the real one than the gap without."], "caution": "Some of these results are doubtful; see the notes after them.", "values": {"mean_surface_energy_J_per_m2": null, "ionisation_energy_eV": null, "electron_affinity_eV": null}, "structure": {"cell": {"a": 4.409, "c": 21.656}, "sites": [["Mg", "3a", 0, 0, 0], ["Cd", "3a", 0, 0, 0.4864], ["Te", "3a", 0, 0, 0.8709], ["Se", "3a", 0, 0, 0.364]], "relaxed_in": "r²SCAN+rVV10", "starting_structure": "a calculated one from the Alexandria database", "slab": {"atoms": 40, "thickness_A": 21.1, "surface_cell": {"a": 7.64, "b": 7.65, "gamma": 99.6}}}, "ground_state": {"method": "r²SCAN+rVV10", "program": "dft", "energy_above_hull_meV_per_atom": 72, "magnetic_order": "none"}, "notes_on_the_results": {"notes": ["As cut, the slab has an electric field inside, from a polar cut or from charge that passes between its sides, and it wasn't relaxed. Another termination of this face needn't have one. Such a field tilts a slab's levels, and makes its energy depend on its thickness. So its figures are unreliable, and none is given as a value."], "on_the_method": {"known_error": "None applies, since it gives no value."}}, "run_times": {"this_property": ["The learned potential PET-OMat, first guess at the structure, which DFT may not use (4 atoms): 12 s on 4 vCPUs (AMD EPYC).", "The learned potential PET-OMat, screening and relaxations of candidate slabs, 5 runs (at most 128 atoms): from 51 s (1 face) to 2.8 min (12 faces) on 16 vCPUs, summing to 6.8 min.", "r²SCAN+rVV10 relaxation in a fixed cell (28 atoms, 9 k-points, cell with vacuum, 4 steps): 81 s on 4 vCPUs (Intel Xeon 6975P-C).", "r²SCAN+rVV10 single point, 3 runs: from 7 s (4 atoms, 110 k-points) to 49 s (28 atoms, 9 k-points, cell with vacuum) on 4 vCPUs, summing to 73 s.", "r²SCAN+rVV10 relaxation in a fixed cell, 3 runs (cell with vacuum): from 24 s (20 atoms, 8 k-points, 5 steps) to 44 s (28 atoms, 8 k-points, 6 steps) on 16 vCPUs (AMD EPYC), summing to 1.9 min.", "r²SCAN+rVV10 single point, 13 runs (cell with vacuum): from 15 s (20 atoms, 15 k-points) to 3.1 min (40 atoms, 64 k-points) on 16 vCPUs (AMD EPYC), summing to 14 min.", "r²SCAN+rVV10 single point, 7 runs: from 11 s (4 atoms, 120 k-points) to 2.1 min (4 atoms, 1,984 k-points) on 4 vCPUs (AMD EPYC), summing to 5.9 min.", "r²SCAN+rVV10 single point with band energies, 2 runs (cell with vacuum): 59 s (28 atoms, 15 k-points, bands at 26 k-points) and 76 s (40 atoms, 9 k-points, bands at 20 k-points) on 16 vCPUs (AMD EPYC).", "r²SCAN+rVV10 single point with band energies, 2 runs (4 atoms, bands at 1 k-point): 7 s (64 k-points) and 8 s (108 k-points) on 4 vCPUs (AMD EPYC).", "HSE06 single point, 3 runs: from 9 s (4 atoms, 108 k-points) to 53 s (28 atoms, 4 k-points, cell with vacuum) on 16 vCPUs (AMD EPYC), summing to 1.9 min.", "Together these used 7.8 vCPU-hours.", "These runs were for 7 cuts of its faces together."]}}